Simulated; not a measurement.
{"formula": "CsCeCdSe3", "space_group": "Cmcm", "property": "relaxed structure and ground state", "method": {"name": "rev-vdW-DF2", "program": "VASP 6.6.1", "in_general": "The crystal is relaxed with density functional theory in VASP, a plane-wave PAW code, using rev-vdW-DF2, a nonlocal van der Waals functional, with spin. DFT starts from a learned potential's guess (PET-MAD or PET-OMat) where that lies near the starting structure, and from the starting structure too where the guess goes far. A few collinear magnetic orders are tried wherever a moment survives, and the relaxation keeps the starting symmetry unless such an order lowers it. All this is at 0 K, for perfectly ordered crystals, without zero-point energy, spin–orbit coupling or a Hubbard U. VASP gives the energies, forces and stresses, and our own optimiser moves the atoms and the cell, with the stress corrected for the finite cutoff.", "caveats": ["A partly filled f shell can have several states, which VASP didn't search, so this one may not be the lowest. We haven't tested this functional against measurements on such crystals."]}, "notes": ["Ce's 4f electrons are in the valence. Functionals often place such levels poorly, and we haven't tested rev-vdW-DF2 on them.", "A partly filled f shell can have several states, which VASP didn't search, so this one may not be the lowest. We haven't tested this functional against measurements on such crystals."], "caution": "Some of these results are doubtful; see the notes after them.", "structure": {"cell": {"a": 4.394, "b": 15.745, "c": 11.371}, "sites": [["Cs", "4c", 0, 0.2564, 0.25], ["Ce", "4a", 0, 0, 0], ["Cd", "4c", 0, 0.5395, 0.25], ["Se", "4c", 0, 0.9375, 0.25], ["Se", "8f", 0, 0.3758, 0.5513]], "relaxed_in": "rev-vdW-DF2", "starting_structure": "a measured one from the Crystallography Open Database", "before_relaxation": {"space_group": "Cmcm", "cell": {"a": 4.388, "b": 15.758, "c": 11.424}, "sites": [["Cs", "4c", 0, 0.2578, 0.25], ["Ce", "4a", 0, 0, 0], ["Cd", "4c", 0, 0.5401, 0.25], ["Se", "4c", 0, 0.9396, 0.25], ["Se", "8f", 0, 0.3764, 0.5535]]}}, "values": {"volume_Å3_per_atom": 32.78, "density_g_per_cm3": 5.25, "formation_energy_eV_per_atom": -1.345, "band_gap_eV": 0.18, "least_direct_gap_eV": 0.18, "magnetic_order": "ferromagnetic", "net_spin_moment_μB_per_formula_unit": 1.0, "largest_atomic_spin_moment_μB": 0.99}, "measured": ["Measured at 153 K: a = 4.388 Å, b = 15.758 Å and c = 11.424 Å (Mitchell et al., Inorganic Chemistry, 2003; COD 4313789). The relaxed volume is 0.4% smaller. In the measured cell, the relaxed fractional coordinates put every atom within 0.04 Å of its measured place."], "notes_on_the_results": {"notes": ["Relaxed CsCeCdSe₃: space group Cmcm, 12 atoms in the primitive cell, 32.78 Å³ per atom, 5.25 g/cm³", "Neighbours: Cs has 8 Se (2 at 3.60, 4 at 3.78 and 2 at 3.91 Å). Ce has 6 Se (4 at 3.00 and 2 at 3.01 Å) [CeSe₆ octahedron, angles 86 to 94°]. Cd has 4 Se (2 at 2.62 and 2 at 2.72 Å) [CdSe₄ tetrahedron, angles 107 to 119°]. Se1 has 2 Cd at 2.72 Å (108° apart), 2 Ce at 3.01 Å and 2 Cs at 3.60 Å. Se2 has 1 Cd at 2.62 Å, 2 Ce at 3.00 Å and 3 Cs (2 at 3.78 and 1 at 3.91 Å). The shortest Ce–Cd distance is 3.65 Å.", "Formation energy: −1.345 eV per atom, from bcc Cs (space group Im-3m), fcc Ce (space group Fm-3m), hcp Cd (space group P6_3/mmc) and trigonal Se (space group P3_121).", "Magnetism: undecided, since the lowest states are too close to rank with confidence. One has opposed spins and no net moment, and the results here are for another, which is ferromagnetic, with a net moment of 1.00 μB per formula unit (μ₀M = 0.059 T). The pairs that Se bridges at over 140° are Ce–Se–Ce at 5.69 Å (142°). The moments within atomic spheres, whose radii are about 0.4 of each atom's shortest bond and so grow with it, are Ce 0.99 μB.", "This is the lowest state found from ten collinear starts. On the structure relaxed from parallel spins, rougher runs with fewer k-points give the states these energies in meV per Ce, by the share of Ce–Ce pairs that are opposed: parallel, 0; none at 4.39 Å, none at 5.69 Å and all at 8.17 Å, 0.0; none at 4.39 Å, half at 5.69 Å and none at 8.17 Å, +0.1; none at 4.39 Å, half at 5.69 Å and all at 8.17 Å, +0.1; none at 4.39 Å, all at 5.69 Å and all at 8.17 Å, +0.2. The list leaves out further states, from +0.2 up.", "Band gap (rev-vdW-DF2): 0.18 eV, direct, at the zone-boundary point k = (0.5, 0.5, 0). Both edges belong to the majority spin. Here k is in the reciprocal axes of the conventional cell."]}, "run_times": {"this_calculation": ["VASP, rev-vdW-DF2 single point, 11 runs (12 atoms): from 81 s (24 k-points, light settings) to 11 min (16 k-points, spin-polarised, light settings) on 16 vCPUs, summing to 51 min.", "VASP, rev-vdW-DF2 single point, 8 runs (24 atoms, spin-polarised): from 3.2 min to 30 min (both of those: 12 k-points, light settings) on 32 vCPUs, summing to 69 min.", "The learned potential PET-OMat, finite-difference Hessian to precondition DFT's relaxation, 3 runs (12 atoms): 8 to 13 s each on 4 vCPUs (Intel Xeon), summing to 32 s.", "VASP, rev-vdW-DF2 relaxation, 3 runs (12 atoms, spin-polarised): from 7.7 min (24 k-points, 3 steps) to 28 min (81 k-points, 6 steps) on 16 vCPUs, summing to 50 min.", "VASP, rev-vdW-DF2 single point with band energies (12 atoms, 80 k-points, bands at 100 k-points, spin-polarised): 11 min on 16 vCPUs (Intel Xeon).", "Together these used 67 vCPU-hours."]}}